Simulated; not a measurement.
{"formula": "SrAgAsO4", "space_group": "Imma", "property": "spin–orbit splittings at the band edges", "method": {"name": "r²SCAN with spin–orbit coupling", "program": "dft", "known_error": "In our tests on 11 semiconductors with no atom heavier than tellurium, r²SCAN's split-off energies were typically 5% under the measured ones (in Carrier and Wei, arXiv:cond-mat/0403409), while its gaps are usually too narrow, and its spin splittings have had only one test against measurement (Sakano et al., arXiv:1205.3005)."}, "notes": ["The bands, and so the gap, were made self-consistent with spin–orbit coupling, with no atom moved.", "The crystal has an inversion, which with time reversal keeps every level twofold, so no band's spins are split.", "The remaining notes are on the crystal's structure and ground state.", "r²SCAN puts Cu's and Ag's filled d levels too high, so such a compound's gap is typically 0.8 to 1.5 eV too narrow, and can close."], "structure": {"cell": {"a": 5.99, "b": 7.963, "c": 8.623}, "sites": [["Ag", "4c", 0.25, 0.25, 0.25], ["Sr", "4a", 0, 0, 0], ["As", "4e", 0, 0.25, 0.6116], ["O", "8h", 0, 0.0706, 0.7119], ["O", "8i", 0.2351, 0.25, 0.494]], "relaxed_in": "r²SCAN", "starting_structure": "a calculated one from the Alexandria database"}, "values": {"r²SCAN_gap_without_the_coupling_eV": 2.04, "r²SCAN_gap_with_the_coupling_eV": 2.03, "valence_top_at": "Γ", "conduction_bottom_at": "Γ", "valence_spin_splitting_meV": 0, "valence_spin_splitting_coefficient_α_eV_Å": 0, "conduction_spin_splitting_meV": 0, "conduction_spin_splitting_coefficient_α_eV_Å": 0}, "ground_state": {"method": "r²SCAN", "program": "dft", "energy_above_hull_meV_per_atom": 90, "magnetic_order": "none"}, "notes_on_the_results": {"notes": ["Without the coupling, neither edge is a threefold level that lies clear of the other bands, so no split-off energy is given."]}, "run_times": {"this_property": ["r²SCAN+SOC single point with band energies (14 atoms, 45 k-points, with a search for the band edges over many further k-points): 14 s on 16 vCPUs (AMD EPYC)."]}}